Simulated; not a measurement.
{"formula": "Ba4MgSi2N6", "space_group": "Fddd", "property": "point defect", "of": {"defect": "La on Ba's site", "site": ["Ba", "16g", 0.125, 0.125, 0.2938]}, "method": {"name": "DD-RSH-CAM supercell at one k-point, with the atoms held where r²SCAN left them after a search in PBEsol, and corrected for its size", "program": "VASP 6.6.1, with our DFT code for the band gap and the permittivities, and pydefect 0.10.1 for the correction", "known_error": "Seventeen donors' levels were 0.19 eV from measured ones on average, but the six deeper than 0.1 eV were 0.4 off and the worst 1.7."}, "notes": ["Charges from +1 to −1 were calculated, in a supercell of 78 atoms whose images lie 11.4 Å apart. There, at one mean-value k-point, away from Γ, VASP relaxed eleven defect structures with PBEsol, and then, with r²SCAN, the best at each charge that the defect held. A relaxation stops, often at its first step in the second functional, once it is predicted to gain under 4 meV more in the first or 8 meV in the second, and that gain is counted. One that runs out of steps may have up to 50 meV left. The size correction (after Kumagai and Oba) uses a static permittivity of 19 to 26 by axis. Of two sites it is on the one that is lowest at a charge of +1, by 0.60 eV in PBEsol. Its other charges were started only there, and on another site its levels may differ.", "Only the nearest neighbours are listed, so longer bonds may be left out.", "A shallow level's depth isn't the hybrid's own, since the model takes its mass and permittivity from the study in r²SCAN.", "The remaining notes are on the crystal's structure and ground state.", "The gap in r²SCAN is typically 20 to 30% too narrow, by our tests."], "caution": "Some of these results are doubtful; see the notes after them.", "structure": {"origin_choice": 2, "cell": {"a": 7.89, "b": 11.363, "c": 20.414}, "sites": [["Ba", "16g", 0.125, 0.125, 0.2938], ["Ba", "16g", 0.125, 0.125, 0.4749], ["Mg", "8a", 0.125, 0.125, 0.125], ["Si", "16e", 0.4671, 0.125, 0.125], ["N", "16f", 0.125, 0.5099, 0.125], ["N", "32h", 0.0855, 0.3705, 0.4431]], "relaxed_in": "r²SCAN", "starting_structure": "a calculated one from the Materials Project"}, "values": {"host_band_gap_eV": 3.05, "stable_charges": [1, 0], "further_charges_may_be_stable": true, "transition_levels": [{"charges": "+1/0", "above_valence_band_eV": 3.03, "below_conduction_band_eV": 0.02, "kind": "shallow donor"}]}, "ground_state": {"method": "r²SCAN", "program": "our DFT code", "energy_above_hull_meV_per_atom": 0, "magnetic_order": "none"}, "notes_on_the_results": {"notes": ["VASP then ran DD-RSH-CAM on two of the defect's structures and on the perfect cell, with the atoms held. Those are the states that were stable in r²SCAN or might become so, with any other spin that lay lowest in PBEsol but that neither of the two could hold, and the hybrid hasn't tested any other charge. The valence-band top is the perfect cell's highest level, moved by r²SCAN's step from its k-point to the true top, and the gap of 3.1 eV is DD-RSH-CAM's by our DFT code. DD-RSH-CAM's share of exact exchange falls from 100% at short range to 18% at long range, which is the inverse of the crystal's electronic permittivity, and is half way between at 0.4 Å.", "As the Fermi level rises through the gap, the defect's charge goes from +1 to 0. (+1/0) is shallow: no deeper state of its electron was found, and a hydrogen-like model with a calculated band mass of 0.81 free-electron masses binds it by roughly 0.024 eV. No negative state was found to be stable in the gap.", "Counting from the valence-band top, the study from r²SCAN's energies, in HSE06's gap of 2.6 eV, has (+1/0) shallow, about 0.024 eV from the conduction-band bottom by a hydrogen-like model.", "At a charge of +1, it has 6 N at 2.38 to 3.17 Å, where Ba had 6 N at 2.64 to 3.00 Å, and lies 0.3 Å off the site.", "In DD-RSH-CAM some of the charge is in a band at a charge of 0, so that state is left out.", "Where La has a partly filled d or f shell, its levels are less sure, since its structures and spins come from semilocal functionals, and a hybrid too can misplace such a shell. At a charge of −1 the extra electrons spread widely from each of the search's usual starting structures that settled in PBEsol, whose conduction band lies too low. So four distorted starting structures were relaxed again at a k-point where that band lies 0.31 eV higher. None gave a settled structure with those electrons localised in the gap. A DX centre isn't ruled out.", "These further numbers aren't settled. A state at a charge of 0 isn't counted, since some of the charge is in a band. If it is counted, then by DD-RSH-CAM's own states, at +1 and 0, (+1/0) lies 0.29 eV below the conduction-band bottom. The energy of so spread an electron depends on the cell. At its one k-point, the perfect crystal's lowest empty level lies 0.14 eV above the conduction-band bottom, and the electron gains up to 0.30 eV by exchange with itself."]}, "run_times": {"this_property": ["Our DFT code, r²SCAN DFPT permittivity and Born charges with their ground state (26 atoms, 45 k-points, further k-points of its own for the field's response): 27 s on 16 vCPUs (AMD EPYC).", "Our DFT code, RPA@r²SCAN dielectric matrix at one q-point with its ground state (26 atoms, 2 k-points, 1,909 empty bands, 150 eV screening cutoff): 80 s on 16 vCPUs (AMD EPYC).", "Our DFT code, DD-RSH-CAM single point (26 atoms, 24 k-points): 2.5 min on 16 vCPUs (AMD EPYC).", "Our DFT code, DD-RSH-CAM's screened stand-in single point with band energies (26 atoms, 24 k-points, bands at 3 k-points): 3.7 min on 16 vCPUs (AMD EPYC).", "Our DFT code, r²SCAN single point (26 atoms, 24 k-points): 19 s on 4 vCPUs (AMD EPYC).", "Our DFT code, HSE06 single point with band energies (26 atoms, 24 k-points, bands at 3 k-points): 3.1 min on 16 vCPUs (AMD EPYC).", "Our DFT code, r²SCAN single point with band energies (26 atoms, 63 k-points, bands at 4 k-points): 8 s on 16 vCPUs (AMD EPYC).", "Our DFT code, r²SCAN DFPT Γ-point phonons, permittivity and Born charges with their ground state (26 atoms, 45 k-points, further k-points of its own for the field's response): 74 s on 16 vCPUs (AMD EPYC).", "pydefect, finite-size charge corrections, 11 runs: 2 to 3 s each on 4 vCPUs, summing to 24 s.", "Its runs, timed or not, include those on the perfect crystal, and the semilocal search for the defect's structures."]}}